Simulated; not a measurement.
{"formula": "InP", "space_group": "F-43m", "property": "the optical frequencies, with the atoms that move in each", "method": {"name": "lattice dynamics at Γ, starting from the crystal as relaxed in vdW-DF2", "program": "VASP 6.6.1", "run_in": "vdW-DF2", "as_run": ["VASP calculated the vibrations at Γ from displacements in vdW-DF2, for the relaxed crystal."], "in_general": "The harmonic frequencies at the zone centre of the primitive cell are calculated in the ground state's own method and magnetic order, for a metal or an insulator. They leave out the longitudinal shift, anharmonicity and the rest of the zone, so they can't show that a crystal is stable. Against 15 or more crystals' measurements, r²SCAN's and HSE06's highest frequency was typically 2 or 3% off, more if soft. Our DFT code gives the force constants, or VASP the forces on displaced atoms, from which our own scripts take them. The scripts impose the crystal's symmetry and the acoustic sum rule, and find the modes."}, "notes": ["VASP calculated the vibrations at Γ from displacements in vdW-DF2, for the relaxed crystal."], "structure": {"cell": {"a": 6.108}, "sites": [["In", "4a", 0, 0, 0], ["P", "4c", 0.25, 0.25, 0.25]], "relaxed_in": "vdW-DF2", "starting_structure": "a measured one from the Crystallography Open Database"}, "values": {"lowest_optical_vibration_at_Γ_in_cm⁻¹": 263, "highest_vibration_at_Γ_without_the_longitudinal_shift_in_cm⁻¹": 263}, "notes_on_the_results": {"notes": ["Optical vibrations at Γ in cm⁻¹: 263 (×3). Its kinetic energy is 79% P and 21% In.", "Each element's frequency in cm⁻¹, if one of its atoms moved in every primitive cell, all in step, with the other atoms held, as a root mean square over sites and directions: In 121 and P 233. The root mean square of all the frequencies at Γ, with the three acoustic ones as zero, is 186 cm⁻¹."]}, "run_times": {"this_calculation": ["VASP, vdW-DF2 forces in one displaced cell for Γ phonons, 2 runs (2 atoms, 15×15×15 k-mesh): 82 to 85 s each on 16 vCPUs (AMD EPYC)."]}}